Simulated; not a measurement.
{"formula": "Al2Si2O7", "space_group": "C2/m", "property": "infrared spectrum", "method": {"name": "r²SCAN, from the harmonic vibrations at Γ and the Born charges", "program": "dft", "known_error": "In our tests of r²SCAN on 200 measured infrared and Raman lines of 41 crystals, half of the frequencies were within 1.6% and nine in ten within 7%, soft ones worst, but no intensity was compared with a measurement."}, "notes": ["By symmetry, the optical modes are 8Ag + 7Bg, seen in Raman spectra alone; and 6Au + 9Bu, seen in infrared spectra alone.", "Only a few kinds of bond are examined in naming a mode's motion, so it may also stretch others.", "The lines are at their harmonic, transverse frequencies. Stability away from Γ wasn't calculated. Intensities are areas, averaged over directions and for a mole of the formula as it's written. A relative one has the largest as 100, and is null where symmetry forbids the line. Brackets give the direction of the field that is absorbed. Only the main shares of the kinetic energy are given.", "The remaining notes are on the crystal's structure and ground state.", "The gap in r²SCAN is typically 20 to 30% too narrow, by our tests."], "caution": "Some of these results are doubtful; see the notes after them.", "structure": {"cell": {"a": 6.014, "b": 7.963, "c": 4.63, "beta": 104.07}, "sites": [["Al", "4g", 0, 0.3137, 0], ["Si", "4i", 0.233, 0, 0.4004], ["O", "2c", 0, 0, 0.5], ["O", "4i", 0.413, 0, 0.7333], ["O", "8j", 0.2307, 0.1702, 0.2038]], "relaxed_in": "r²SCAN", "starting_structure": "a calculated one from the Open Quantum Materials Database"}, "values": {"infrared_active_lines": 15, "strongest_line_cm-1": 917, "its_intensity_km_per_mol": 1545, "total_intensity_km_per_mol": 9513, "highest_polar_longitudinal_frequency_cm-1": 1354, "lines": [{"frequency_cm-1": 63, "symmetry": "Bu (⊥ b)", "relative_intensity": 3, "raman_active": false, "kinetic_energy": "O 68%, Si 19%", "motion": "bends Si₂O₇ groups"}, {"frequency_cm-1": 90, "symmetry": "Au (∥ b)", "relative_intensity": 1, "raman_active": false, "kinetic_energy": "O 97%", "motion": "bends Si₂O₇ groups"}, {"frequency_cm-1": 199, "symmetry": "Bg", "relative_intensity": null, "raman_active": true, "kinetic_energy": "O 49%, Al 39%", "motion": "turns Si₂O₇ groups"}, {"frequency_cm-1": 216, "symmetry": "Bg", "relative_intensity": null, "raman_active": true, "kinetic_energy": "O 60%, Al 36%"}, {"frequency_cm-1": 260, "symmetry": "Bu (⊥ b)", "relative_intensity": 42, "raman_active": false, "kinetic_energy": "Al 51%, O 41%", "motion": "stretches Al–O"}, {"frequency_cm-1": 313, "symmetry": "Bu (⊥ b)", "relative_intensity": 99, "raman_active": false, "kinetic_energy": "O 64%, Al 22%", "motion": "bends Si₂O₇ groups"}, {"frequency_cm-1": 324, "symmetry": "Au (∥ b)", "relative_intensity": 10, "raman_active": false, "kinetic_energy": "O 93%", "motion": "bends Si₂O₇ groups"}, {"frequency_cm-1": 328, "symmetry": "Bg", "relative_intensity": null, "raman_active": true, "kinetic_energy": "Al 68%, O 24%"}, {"frequency_cm-1": 342, "symmetry": "Ag", "relative_intensity": null, "raman_active": true, "kinetic_energy": "O 65%, Si 22%", "motion": "turns Si₂O₇ groups"}, {"frequency_cm-1": 388, "symmetry": "Ag", "relative_intensity": null, "raman_active": true, "kinetic_energy": "O 85%", "motion": "bends Si₂O₇ groups"}, {"frequency_cm-1": 398, "symmetry": "Bu (⊥ b)", "relative_intensity": 34, "raman_active": false, "kinetic_energy": "O 77%", "motion": "bends Si₂O₇ groups"}, {"frequency_cm-1": 410, "symmetry": "Bg", "relative_intensity": null, "raman_active": true, "kinetic_energy": "O 71%, Si 16%", "motion": "bends Si₂O₇ groups"}, {"frequency_cm-1": 432, "symmetry": "Ag", "relative_intensity": null, "raman_active": true, "kinetic_energy": "O 52%, Al 40%", "motion": "bends Si₂O₇ groups"}, {"frequency_cm-1": 466, "symmetry": "Au (∥ b)", "relative_intensity": 54, "raman_active": false, "kinetic_energy": "O 62%, Al 38%", "motion": "stretches Al–O"}, {"frequency_cm-1": 480, "symmetry": "Ag", "relative_intensity": null, "raman_active": true, "kinetic_energy": "O 77%, Si 23%", "motion": "bends Si₂O₇ groups"}, {"frequency_cm-1": 494, "symmetry": "Au (∥ b)", "relative_intensity": 3, "raman_active": false, "kinetic_energy": "O 49%, Al 29%, Si 22%", "motion": "bends Si₂O₇ groups"}, {"frequency_cm-1": 528, "symmetry": "Bu (⊥ b)", "relative_intensity": 36, "raman_active": false, "kinetic_energy": "O 84%, Si 16%", "motion": "bends Si₂O₇ groups"}, {"frequency_cm-1": 560, "symmetry": "Bg", "relative_intensity": null, "raman_active": true, "kinetic_energy": "O 89%", "motion": "turns Si₂O₇ groups"}, {"frequency_cm-1": 569, "symmetry": "Ag", "relative_intensity": null, "raman_active": true, "kinetic_energy": "Si 40%, Al 34%, O 26%", "motion": "stretches Al–O"}, {"frequency_cm-1": 588, "symmetry": "Bu (⊥ b)", "relative_intensity": 39, "raman_active": false, "kinetic_energy": "Al 52%, O 30%, Si 18%", "motion": "stretches Al–O"}, {"frequency_cm-1": 594, "symmetry": "Bg", "relative_intensity": null, "raman_active": true, "kinetic_energy": "O 37%, Al 32%, Si 31%", "motion": "bends Si₂O₇ groups"}, {"frequency_cm-1": 631, "symmetry": "Au (∥ b)", "relative_intensity": 19, "raman_active": false, "kinetic_energy": "O 85%", "motion": "bends Si₂O₇ groups"}, {"frequency_cm-1": 739, "symmetry": "Ag", "relative_intensity": null, "raman_active": true, "kinetic_energy": "Si 59%, O 39%", "motion": "stretches Si–O symmetrically"}, {"frequency_cm-1": 847, "symmetry": "Bu (⊥ b)", "relative_intensity": 19, "raman_active": false, "kinetic_energy": "O 87%", "motion": "stretches Si–O"}, {"frequency_cm-1": 894, "symmetry": "Bu (⊥ b)", "relative_intensity": 92, "raman_active": false, "kinetic_energy": "O 63%, Si 37%", "motion": "stretches Si–O antisymmetrically"}, {"frequency_cm-1": 917, "symmetry": "Au (∥ b)", "relative_intensity": 100, "raman_active": false, "kinetic_energy": "O 64%, Si 36%", "motion": "stretches Si–O antisymmetrically"}, {"frequency_cm-1": 949, "symmetry": "Ag", "relative_intensity": null, "raman_active": true, "kinetic_energy": "O 75%, Si 24%", "motion": "stretches Si–O"}, {"frequency_cm-1": 1002, "symmetry": "Ag", "relative_intensity": null, "raman_active": true, "kinetic_energy": "O 80%, Si 20%", "motion": "stretches Si–O"}, {"frequency_cm-1": 1025, "symmetry": "Bg", "relative_intensity": null, "raman_active": true, "kinetic_energy": "O 70%, Si 30%", "motion": "stretches Si–O antisymmetrically"}, {"frequency_cm-1": 1275, "symmetry": "Bu (⊥ b)", "relative_intensity": 64, "raman_active": false, "kinetic_energy": "O 85%", "motion": "stretches Si–O antisymmetrically"}]}, "ground_state": {"method": "r²SCAN", "program": "dft", "energy_above_hull_meV_per_atom": 81, "magnetic_order": "none"}, "notes_on_the_results": {"notes": ["The second strongest line, at 313 cm⁻¹, is 99% as strong as the strongest, so a small error could make them change places.", "The Born charges, as means over directions and each element's atoms, are 3.10 for Al, 3.49 for Si and −1.88 for O. A line's dipole needn't follow from the mean Born charges, since their principal values run from −3.17 to −1.21 for O.", "The remaining notes are on the crystal's structure and ground state.", "Another structure of this formula, one from the Materials Project in space group C2/c, lies 73 meV per atom below the crystal."]}, "run_times": {"this_property": ["r²SCAN DFPT Γ-point phonons, permittivity and Born charges with their ground state (11 atoms, 80 k-points, further k-points of its own for the field's response): 12 s on 16 vCPUs (AMD EPYC)."]}}